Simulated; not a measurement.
{"series": "on Si(100)-(2×1), with one NH₂ and one H on each dimer, and every NH₂ on the same side of the row: MMe₃ binds at N–H and loses Me as CH₄", "what_changes": "the central atom M", "about": "These values are gathered from the members' own records, and the series may have further members that aren't given here. A pair of members is compared in the methods that have both. The methods disagree on it if two put it in opposite orders, each by more than any stated margin, and it's otherwise too close to tell if one is within that margin. Signs are counted likewise. A percentage is null where the mean size is within the margin. Agreement between methods doesn't show that they're right.", "quantities": [{"quantity": "the barrier from the lowest earlier minimum on the surface to the saddle, in eV", "methods_and_checks": ["Plane-wave PAW DFT on slabs in VASP 6.6.1, with no zero-point terms. A learned potential proposed the structures, r²SCAN+rVV10 converged them, and any other method is a single point on those. This sort of step missed our check against measurements. Against 4 measured apparent activation energies, of silanes with silica's OH and of water with Al–CH₃, with zero-point terms added, r²SCAN+rVV10 was off by 0.27 eV on average (31% of their mean size), and too low in 2. On the same structures the error was 0.26 eV (30%) in HSE06-D3(BJ), 0.28 eV (33%) in rev-vdW-DF2, 0.48 eV (56%) in RPBE. Of 5 differences over 0.3 eV between those cases, r²SCAN+rVV10 had the right sign in 3, and was off by 0.45 eV (55%) on average. One reference was measured in supercritical CO₂, and one is our slope through two measured rates. No barrier of a metal precursor, or on a nitride, was checked. As a rough test of energies, one molecule's ligand exchanges in r²SCAN+rVV10 released this share of a whole cycle's measured heat, which includes the film's condensation: 72% for Al₂O₃. These checks, and any counts of repeated searches, are from calculations in our DFT code, another code. On our DFT code's structures for 81 cases, VASP's barriers and energies differed from that code's by a mean 0.016 eV in r²SCAN+rVV10 (1.4% of their mean size), by 0.009 eV or less in HSE06-D3(BJ) and RPBE (under 1%), and by 0.031 eV in rev-vdW-DF2 (3%). In the 38 quickest of 64 cases that were repeated whole, r²SCAN+rVV10's values differed by a median 0.013 eV (1%). But three of those searches ended with another path or site, and had values up to fourfold, or 1.5 eV, apart. RPBE has no dispersion term, so can put a state that dispersion binds, as it does a large adsorbed molecule, far too high. The methods' agreement is therefore also counted without it. A value “on a cluster” is a hybrid's on the slab, corrected to the named method on a cluster that is cut from it, and so isn't independent of that hybrid's."], "members": [{"member": "Al (monomer)", "r²SCAN+rVV10": 1.06, "CCSD(T) on a cluster": 1.3, "HSE06-D3(BJ)": 1.13, "rev-vdW-DF2": 1.02, "RPBE": 0.95, "ωB97M-V on a cluster": 1.27}, {"member": "Ga", "r²SCAN+rVV10": 1.28, "CCSD(T) on a cluster": 1.49, "HSE06-D3(BJ)": 1.35, "rev-vdW-DF2": 1.24, "RPBE": 1.1, "ωB97M-V on a cluster": 1.46}], "agreement": {"margin": 0.03, "all methods but CCSD(T) on a cluster and RPBE and ωB97M-V on a cluster": {"on_each_member's_sign": {"agree": 2, "disagree": 0}, "on_each_pair's_order": {"agree": 1, "disagree": 0}}, "all methods": {"on_each_member's_sign": {"agree": 2, "disagree": 0}, "on_each_pair's_order": {"agree": 1, "disagree": 0}}, "HSE06-D3(BJ) against r²SCAN+rVV10": {"on_each_member's_sign": {"agree": 2, "disagree": 0}, "on_each_pair's_order": {"agree": 1, "disagree": 0}, "mean_difference": 0.07, "mean_absolute_difference_as_percent_of_the_mean_size": 6.0, "mean_absolute_difference_in_changes_between_members_as_percent_of_their_mean_size": 0.0}, "rev-vdW-DF2 against r²SCAN+rVV10": {"on_each_member's_sign": {"agree": 2, "disagree": 0}, "on_each_pair's_order": {"agree": 1, "disagree": 0}, "mean_difference": -0.04, "mean_absolute_difference_as_percent_of_the_mean_size": 3.4, "mean_absolute_difference_in_changes_between_members_as_percent_of_their_mean_size": 0.0}, "CCSD(T) on a cluster against r²SCAN+rVV10": {"on_each_member's_sign": {"agree": 2, "disagree": 0}, "on_each_pair's_order": {"agree": 1, "disagree": 0}, "mean_difference": 0.225, "mean_absolute_difference_as_percent_of_the_mean_size": 19.2, "mean_absolute_difference_in_changes_between_members_as_percent_of_their_mean_size": 13.6}, "RPBE against r²SCAN+rVV10": {"on_each_member's_sign": {"agree": 2, "disagree": 0}, "on_each_pair's_order": {"agree": 1, "disagree": 0}, "mean_difference": -0.145, "mean_absolute_difference_as_percent_of_the_mean_size": 12.4, "mean_absolute_difference_in_changes_between_members_as_percent_of_their_mean_size": 31.8}, "ωB97M-V on a cluster against r²SCAN+rVV10": {"on_each_member's_sign": {"agree": 2, "disagree": 0}, "on_each_pair's_order": {"agree": 1, "disagree": 0}, "mean_difference": 0.195, "mean_absolute_difference_as_percent_of_the_mean_size": 16.7, "mean_absolute_difference_in_changes_between_members_as_percent_of_their_mean_size": 13.6}}}, {"quantity": "the largest rise on the whole way from the reactants to the products, any desorption included, in eV", "methods_and_checks": ["Plane-wave PAW DFT on slabs in VASP 6.6.1, with no zero-point terms. A learned potential proposed the structures, r²SCAN+rVV10 converged them, and any other method is a single point on those. This sort of step missed our check against measurements. Against 4 measured apparent activation energies, of silanes with silica's OH and of water with Al–CH₃, with zero-point terms added, r²SCAN+rVV10 was off by 0.27 eV on average (31% of their mean size), and too low in 2. On the same structures the error was 0.26 eV (30%) in HSE06-D3(BJ), 0.28 eV (33%) in rev-vdW-DF2, 0.48 eV (56%) in RPBE. Of 5 differences over 0.3 eV between those cases, r²SCAN+rVV10 had the right sign in 3, and was off by 0.45 eV (55%) on average. One reference was measured in supercritical CO₂, and one is our slope through two measured rates. No barrier of a metal precursor, or on a nitride, was checked. As a rough test of energies, one molecule's ligand exchanges in r²SCAN+rVV10 released this share of a whole cycle's measured heat, which includes the film's condensation: 72% for Al₂O₃. These checks, and any counts of repeated searches, are from calculations in our DFT code, another code. On our DFT code's structures for 81 cases, VASP's barriers and energies differed from that code's by a mean 0.016 eV in r²SCAN+rVV10 (1.4% of their mean size), by 0.009 eV or less in HSE06-D3(BJ) and RPBE (under 1%), and by 0.031 eV in rev-vdW-DF2 (3%). In the 38 quickest of 64 cases that were repeated whole, r²SCAN+rVV10's values differed by a median 0.013 eV (1%). But three of those searches ended with another path or site, and had values up to fourfold, or 1.5 eV, apart. RPBE has no dispersion term, so can put a state that dispersion binds, as it does a large adsorbed molecule, far too high. The methods' agreement is therefore also counted without it. A value “on a cluster” is a hybrid's on the slab, corrected to the named method on a cluster that is cut from it, and so isn't independent of that hybrid's."], "members": [{"member": "Al (monomer)", "r²SCAN+rVV10": 1.06, "CCSD(T) on a cluster": 1.3, "HSE06-D3(BJ)": 1.13, "rev-vdW-DF2": 1.02, "RPBE": 0.95, "ωB97M-V on a cluster": 1.27}, {"member": "Ga", "r²SCAN+rVV10": 1.28, "CCSD(T) on a cluster": 1.49, "HSE06-D3(BJ)": 1.35, "rev-vdW-DF2": 1.24, "RPBE": 1.16, "ωB97M-V on a cluster": 1.46}], "agreement": {"margin": 0.03, "all methods but CCSD(T) on a cluster and RPBE and ωB97M-V on a cluster": {"on_each_member's_sign": {"agree": 2, "disagree": 0}, "on_each_pair's_order": {"agree": 1, "disagree": 0}}, "all methods": {"on_each_member's_sign": {"agree": 2, "disagree": 0}, "on_each_pair's_order": {"agree": 1, "disagree": 0}}, "HSE06-D3(BJ) against r²SCAN+rVV10": {"on_each_member's_sign": {"agree": 2, "disagree": 0}, "on_each_pair's_order": {"agree": 1, "disagree": 0}, "mean_difference": 0.07, "mean_absolute_difference_as_percent_of_the_mean_size": 6.0, "mean_absolute_difference_in_changes_between_members_as_percent_of_their_mean_size": 0.0}, "rev-vdW-DF2 against r²SCAN+rVV10": {"on_each_member's_sign": {"agree": 2, "disagree": 0}, "on_each_pair's_order": {"agree": 1, "disagree": 0}, "mean_difference": -0.04, "mean_absolute_difference_as_percent_of_the_mean_size": 3.4, "mean_absolute_difference_in_changes_between_members_as_percent_of_their_mean_size": 0.0}, "CCSD(T) on a cluster against r²SCAN+rVV10": {"on_each_member's_sign": {"agree": 2, "disagree": 0}, "on_each_pair's_order": {"agree": 1, "disagree": 0}, "mean_difference": 0.225, "mean_absolute_difference_as_percent_of_the_mean_size": 19.2, "mean_absolute_difference_in_changes_between_members_as_percent_of_their_mean_size": 13.6}, "RPBE against r²SCAN+rVV10": {"on_each_member's_sign": {"agree": 2, "disagree": 0}, "on_each_pair's_order": {"agree": 1, "disagree": 0}, "mean_difference": -0.115, "mean_absolute_difference_as_percent_of_the_mean_size": 9.8, "mean_absolute_difference_in_changes_between_members_as_percent_of_their_mean_size": 4.5}, "ωB97M-V on a cluster against r²SCAN+rVV10": {"on_each_member's_sign": {"agree": 2, "disagree": 0}, "on_each_pair's_order": {"agree": 1, "disagree": 0}, "mean_difference": 0.195, "mean_absolute_difference_as_percent_of_the_mean_size": 16.7, "mean_absolute_difference_in_changes_between_members_as_percent_of_their_mean_size": 13.6}}}, {"quantity": "the saddle's energy from the gas, in eV", "methods_and_checks": ["Plane-wave PAW DFT on slabs in VASP 6.6.1, with no zero-point terms. A learned potential proposed the structures, r²SCAN+rVV10 converged them, and any other method is a single point on those. This sort of step missed our check against measurements. Against 4 measured apparent activation energies, of silanes with silica's OH and of water with Al–CH₃, with zero-point terms added, r²SCAN+rVV10 was off by 0.27 eV on average (31% of their mean size), and too low in 2. On the same structures the error was 0.26 eV (30%) in HSE06-D3(BJ), 0.28 eV (33%) in rev-vdW-DF2, 0.48 eV (56%) in RPBE. Of 5 differences over 0.3 eV between those cases, r²SCAN+rVV10 had the right sign in 3, and was off by 0.45 eV (55%) on average. One reference was measured in supercritical CO₂, and one is our slope through two measured rates. No barrier of a metal precursor, or on a nitride, was checked. As a rough test of energies, one molecule's ligand exchanges in r²SCAN+rVV10 released this share of a whole cycle's measured heat, which includes the film's condensation: 72% for Al₂O₃. These checks, and any counts of repeated searches, are from calculations in our DFT code, another code. On our DFT code's structures for 81 cases, VASP's barriers and energies differed from that code's by a mean 0.016 eV in r²SCAN+rVV10 (1.4% of their mean size), by 0.009 eV or less in HSE06-D3(BJ) and RPBE (under 1%), and by 0.031 eV in rev-vdW-DF2 (3%). In the 38 quickest of 64 cases that were repeated whole, r²SCAN+rVV10's values differed by a median 0.013 eV (1%). But three of those searches ended with another path or site, and had values up to fourfold, or 1.5 eV, apart. RPBE has no dispersion term, so can put a state that dispersion binds, as it does a large adsorbed molecule, far too high. The methods' agreement is therefore also counted without it. A value “on a cluster” is a hybrid's on the slab, corrected to the named method on a cluster that is cut from it, and so isn't independent of that hybrid's."], "members": [{"member": "Al (monomer)", "r²SCAN+rVV10": -0.33, "CCSD(T) on a cluster": -0.13, "HSE06-D3(BJ)": -0.28, "rev-vdW-DF2": -0.25, "RPBE": 0.65, "ωB97M-V on a cluster": -0.12}, {"member": "Ga", "r²SCAN+rVV10": 0.25, "CCSD(T) on a cluster": 0.43, "HSE06-D3(BJ)": 0.31, "rev-vdW-DF2": 0.33, "RPBE": 1.16, "ωB97M-V on a cluster": 0.44}], "agreement": {"margin": 0.03, "all methods but CCSD(T) on a cluster and RPBE and ωB97M-V on a cluster": {"on_each_member's_sign": {"agree": 2, "disagree": 0}, "on_each_pair's_order": {"agree": 1, "disagree": 0}}, "all methods": {"on_each_member's_sign": {"agree": 1, "disagree": 1}, "on_each_pair's_order": {"agree": 1, "disagree": 0}}, "HSE06-D3(BJ) against r²SCAN+rVV10": {"on_each_member's_sign": {"agree": 2, "disagree": 0}, "on_each_pair's_order": {"agree": 1, "disagree": 0}, "mean_difference": 0.055, "mean_absolute_difference_as_percent_of_the_mean_size": 19.0, "mean_absolute_difference_in_changes_between_members_as_percent_of_their_mean_size": 1.7}, "rev-vdW-DF2 against r²SCAN+rVV10": {"on_each_member's_sign": {"agree": 2, "disagree": 0}, "on_each_pair's_order": {"agree": 1, "disagree": 0}, "mean_difference": 0.08, "mean_absolute_difference_as_percent_of_the_mean_size": 27.6, "mean_absolute_difference_in_changes_between_members_as_percent_of_their_mean_size": 0.0}, "CCSD(T) on a cluster against r²SCAN+rVV10": {"on_each_member's_sign": {"agree": 2, "disagree": 0}, "on_each_pair's_order": {"agree": 1, "disagree": 0}, "mean_difference": 0.19, "mean_absolute_difference_as_percent_of_the_mean_size": 65.5, "mean_absolute_difference_in_changes_between_members_as_percent_of_their_mean_size": 3.4}, "RPBE against r²SCAN+rVV10": {"on_each_member's_sign": {"agree": 1, "disagree": 1}, "on_each_pair's_order": {"agree": 1, "disagree": 0}, "mean_difference": 0.945, "mean_absolute_difference_as_percent_of_the_mean_size": 325.9, "mean_absolute_difference_in_changes_between_members_as_percent_of_their_mean_size": 12.1}, "ωB97M-V on a cluster against r²SCAN+rVV10": {"on_each_member's_sign": {"agree": 2, "disagree": 0}, "on_each_pair's_order": {"agree": 1, "disagree": 0}, "mean_difference": 0.2, "mean_absolute_difference_as_percent_of_the_mean_size": 69.0, "mean_absolute_difference_in_changes_between_members_as_percent_of_their_mean_size": 3.4}}}, {"quantity": "the adsorption energy, in eV", "methods_and_checks": ["Plane-wave PAW DFT on slabs in VASP 6.6.1, with no zero-point terms. A learned potential proposed the structures, r²SCAN+rVV10 converged them, and any other method is a single point on those. This sort of step missed our check against measurements. Against 4 measured apparent activation energies, of silanes with silica's OH and of water with Al–CH₃, with zero-point terms added, r²SCAN+rVV10 was off by 0.27 eV on average (31% of their mean size), and too low in 2. On the same structures the error was 0.26 eV (30%) in HSE06-D3(BJ), 0.28 eV (33%) in rev-vdW-DF2, 0.48 eV (56%) in RPBE. Of 5 differences over 0.3 eV between those cases, r²SCAN+rVV10 had the right sign in 3, and was off by 0.45 eV (55%) on average. One reference was measured in supercritical CO₂, and one is our slope through two measured rates. No barrier of a metal precursor, or on a nitride, was checked. As a rough test of energies, one molecule's ligand exchanges in r²SCAN+rVV10 released this share of a whole cycle's measured heat, which includes the film's condensation: 72% for Al₂O₃. These checks, and any counts of repeated searches, are from calculations in our DFT code, another code. On our DFT code's structures for 81 cases, VASP's barriers and energies differed from that code's by a mean 0.016 eV in r²SCAN+rVV10 (1.4% of their mean size), by 0.009 eV or less in HSE06-D3(BJ) and RPBE (under 1%), and by 0.031 eV in rev-vdW-DF2 (3%). In the 38 quickest of 64 cases that were repeated whole, r²SCAN+rVV10's values differed by a median 0.013 eV (1%). But three of those searches ended with another path or site, and had values up to fourfold, or 1.5 eV, apart. RPBE has no dispersion term, so can put a state that dispersion binds, as it does a large adsorbed molecule, far too high. The methods' agreement is therefore also counted without it. A value “on a cluster” is a hybrid's on the slab, corrected to the named method on a cluster that is cut from it, and so isn't independent of that hybrid's."], "members": [{"member": "Al (monomer)", "r²SCAN+rVV10": -1.39, "CCSD(T) on a cluster": -1.43, "HSE06-D3(BJ)": -1.42, "rev-vdW-DF2": -1.28, "RPBE": -0.3, "ωB97M-V on a cluster": -1.39}, {"member": "Ga", "r²SCAN+rVV10": -1.03, "CCSD(T) on a cluster": -1.06, "HSE06-D3(BJ)": -1.04, "rev-vdW-DF2": -0.91, "RPBE": 0.06, "ωB97M-V on a cluster": -1.02}], "agreement": {"margin": 0.03, "all methods but CCSD(T) on a cluster and RPBE and ωB97M-V on a cluster": {"on_each_member's_sign": {"agree": 2, "disagree": 0}, "on_each_pair's_order": {"agree": 1, "disagree": 0}}, "all methods": {"on_each_member's_sign": {"agree": 1, "disagree": 1}, "on_each_pair's_order": {"agree": 1, "disagree": 0}}, "HSE06-D3(BJ) against r²SCAN+rVV10": {"on_each_member's_sign": {"agree": 2, "disagree": 0}, "on_each_pair's_order": {"agree": 1, "disagree": 0}, "mean_difference": -0.02, "mean_absolute_difference_as_percent_of_the_mean_size": 1.7, "mean_absolute_difference_in_changes_between_members_as_percent_of_their_mean_size": 5.6}, "rev-vdW-DF2 against r²SCAN+rVV10": {"on_each_member's_sign": {"agree": 2, "disagree": 0}, "on_each_pair's_order": {"agree": 1, "disagree": 0}, "mean_difference": 0.115, "mean_absolute_difference_as_percent_of_the_mean_size": 9.5, "mean_absolute_difference_in_changes_between_members_as_percent_of_their_mean_size": 2.8}, "CCSD(T) on a cluster against r²SCAN+rVV10": {"on_each_member's_sign": {"agree": 2, "disagree": 0}, "on_each_pair's_order": {"agree": 1, "disagree": 0}, "mean_difference": -0.035, "mean_absolute_difference_as_percent_of_the_mean_size": 2.9, "mean_absolute_difference_in_changes_between_members_as_percent_of_their_mean_size": 2.8}, "RPBE against r²SCAN+rVV10": {"on_each_member's_sign": {"agree": 1, "disagree": 1}, "on_each_pair's_order": {"agree": 1, "disagree": 0}, "mean_difference": 1.09, "mean_absolute_difference_as_percent_of_the_mean_size": 90.1, "mean_absolute_difference_in_changes_between_members_as_percent_of_their_mean_size": 0.0}, "ωB97M-V on a cluster against r²SCAN+rVV10": {"on_each_member's_sign": {"agree": 2, "disagree": 0}, "on_each_pair's_order": {"agree": 1, "disagree": 0}, "mean_difference": 0.005, "mean_absolute_difference_as_percent_of_the_mean_size": 0.4, "mean_absolute_difference_in_changes_between_members_as_percent_of_their_mean_size": 2.8}}}, {"quantity": "the reaction energy, in eV", "methods_and_checks": ["Plane-wave PAW DFT on slabs in VASP 6.6.1, with no zero-point terms. A learned potential proposed the structures, r²SCAN+rVV10 converged them, and any other method is a single point on those. This sort of step missed our check against measurements. Against 4 measured apparent activation energies, of silanes with silica's OH and of water with Al–CH₃, with zero-point terms added, r²SCAN+rVV10 was off by 0.27 eV on average (31% of their mean size), and too low in 2. On the same structures the error was 0.26 eV (30%) in HSE06-D3(BJ), 0.28 eV (33%) in rev-vdW-DF2, 0.48 eV (56%) in RPBE. Of 5 differences over 0.3 eV between those cases, r²SCAN+rVV10 had the right sign in 3, and was off by 0.45 eV (55%) on average. One reference was measured in supercritical CO₂, and one is our slope through two measured rates. No barrier of a metal precursor, or on a nitride, was checked. As a rough test of energies, one molecule's ligand exchanges in r²SCAN+rVV10 released this share of a whole cycle's measured heat, which includes the film's condensation: 72% for Al₂O₃. These checks, and any counts of repeated searches, are from calculations in our DFT code, another code. On our DFT code's structures for 81 cases, VASP's barriers and energies differed from that code's by a mean 0.016 eV in r²SCAN+rVV10 (1.4% of their mean size), by 0.009 eV or less in HSE06-D3(BJ) and RPBE (under 1%), and by 0.031 eV in rev-vdW-DF2 (3%). In the 38 quickest of 64 cases that were repeated whole, r²SCAN+rVV10's values differed by a median 0.013 eV (1%). But three of those searches ended with another path or site, and had values up to fourfold, or 1.5 eV, apart. RPBE has no dispersion term, so can put a state that dispersion binds, as it does a large adsorbed molecule, far too high. The methods' agreement is therefore also counted without it. A value “on a cluster” is a hybrid's on the slab, corrected to the named method on a cluster that is cut from it, and so isn't independent of that hybrid's."], "members": [{"member": "Al (monomer)", "r²SCAN+rVV10": -2.15, "HSE06-D3(BJ)": -2.12, "rev-vdW-DF2": -2.03, "RPBE": -1.48}, {"member": "Ga", "r²SCAN+rVV10": -1.47, "CCSD(T) on a cluster": -1.55, "HSE06-D3(BJ)": -1.45, "rev-vdW-DF2": -1.37, "RPBE": -0.82, "ωB97M-V on a cluster": -1.46}], "agreement": {"margin": 0.03, "all methods but RPBE and CCSD(T) on a cluster and ωB97M-V on a cluster": {"on_each_member's_sign": {"agree": 2, "disagree": 0}, "on_each_pair's_order": {"agree": 1, "disagree": 0}}, "all methods": {"on_each_member's_sign": {"agree": 2, "disagree": 0}, "on_each_pair's_order": {"agree": 1, "disagree": 0}}, "HSE06-D3(BJ) against r²SCAN+rVV10": {"on_each_member's_sign": {"agree": 2, "disagree": 0}, "on_each_pair's_order": {"agree": 1, "disagree": 0}, "mean_difference": 0.025, "mean_absolute_difference_as_percent_of_the_mean_size": 1.4, "mean_absolute_difference_in_changes_between_members_as_percent_of_their_mean_size": 1.5}, "rev-vdW-DF2 against r²SCAN+rVV10": {"on_each_member's_sign": {"agree": 2, "disagree": 0}, "on_each_pair's_order": {"agree": 1, "disagree": 0}, "mean_difference": 0.11, "mean_absolute_difference_as_percent_of_the_mean_size": 6.1, "mean_absolute_difference_in_changes_between_members_as_percent_of_their_mean_size": 2.9}, "RPBE against r²SCAN+rVV10": {"on_each_member's_sign": {"agree": 2, "disagree": 0}, "on_each_pair's_order": {"agree": 1, "disagree": 0}, "mean_difference": 0.66, "mean_absolute_difference_as_percent_of_the_mean_size": 36.5, "mean_absolute_difference_in_changes_between_members_as_percent_of_their_mean_size": 2.9}}}]}